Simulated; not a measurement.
{"formula": "RhCu2Au", "space_group": "I4/mmm", "property": "relaxed structure and formation energy", "method": {"name": "r²SCAN", "program": "our DFT code", "known_error": "On alloys and other crystals with few anions or none in our tests, it missed measured formation enthalpies by 0.05 eV per atom and volumes by 1.5% on average. Its competing phases and elements may have used any of our builds. Put on one zero, their energies agreed within 0.13 meV per atom in nine of ten, but about one magnetic run in fifty ended in another state."}, "notes": ["A learned potential took the relaxation's first steps, and DFT finished it. No distortion of lower symmetry was looked for, except any that an order of spins or orbitals brings, so the crystal may be unstable against one.", "The values with spin–orbit coupling rest on a further run, with no atom moved. All the others leave it out. In our tests on six compounds, our DFT code and VASP differed by 0.01 eV per atom on average in the coupling's effect on the formation energy.", "The hull is built from a list of measured and predicted phases of these elements, in the same method. Most of those were relaxed by a learned potential and then loosely by DFT, which in a few left the potential's cell as it was.", "In our tests the cohesive energies of 22 transition metals missed by 0.4 eV per atom on average, and a compound carries its elements' errors in proportion.", "The states at the Fermi level are averaged over about 0.1 eV.", "The formation energy is relative to fcc Rh, fcc Cu and fcc Au.", "Our list of phases has no other structure of this formula, so none was compared."], "values": {"formation_energy_eV_per_atom": 0.04, "energy_above_hull_meV_per_atom": 74, "cohesive_energy_eV_per_atom": 4.12, "band_gap_eV": 0.0, "states_at_fermi_level_per_eV_per_atom": 0.74, "unenhanced_sommerfeld_coefficient_mJ_per_K2_per_mol_of_atoms": 1.75, "density_g_per_cm3": 13.05, "volume_Å3_per_atom": 13.59, "magnetic_order": "none", "formation_energy_with_spin_orbit_eV_per_atom": 0.024, "band_gap_with_spin_orbit_eV": 0.0, "states_at_fermi_level_with_spin_orbit_per_eV_per_atom": 0.75, "dimensions_of_bonding": 3, "is_polar": false, "nearest_neighbours_Å": {"Cu–Au": 2.63, "Rh–Cu": 2.63}, "neighbours": {"Rh": "8 Cu at 2.63 Å and 4 Au at 2.81 Å [cuboctahedron]", "Cu": "4 Rh at 2.63 Å, 4 Au at 2.63 Å and 4 Cu at 2.81 Å [cuboctahedron]", "Au": "8 Cu at 2.63 Å and 4 Rh at 2.81 Å [cuboctahedron]"}, "shortest_distances_of_other_pairs_Å": {"Rh–Rh": 3.97, "Au–Au": 3.97}, "lowest_mixture_of_other_formulas": [{"formula": "Cu3Au", "space_group": "Pm-3m", "share_of_atoms": 0.5, "formation_energy_eV_per_atom": -0.041, "structure_is_from": "the Materials Project"}, {"formula": "CuAu", "space_group": "P4/mmm", "share_of_atoms": 0.25, "formation_energy_eV_per_atom": -0.055, "structure_is_from": "the Materials Project"}, {"formula": "Rh", "share_of_atoms": 0.25}], "energy_above_that_mixture_meV_per_atom": 74}, "structure": {"cell": {"a": 3.967, "c": 6.905}, "sites": [["Rh", "2a", 0, 0, 0], ["Cu", "4d", 0, 0.5, 0.25], ["Au", "2b", 0, 0, 0.5]], "relaxed_in": "r²SCAN", "before_relaxation": {"source": "a calculated one from the Alexandria database", "space_group": "I4/mmm", "cell": {"a": 4.012, "c": 7.021}, "sites": [["Rh", "2a", 0, 0, 0], ["Cu", "4d", 0, 0.5, 0.25], ["Au", "2b", 0, 0, 0.5]]}}, "notes_on_the_results": {"notes": ["No lower state came from starting with parallel or opposed spins."]}, "run_times": {"relaxation_and_ground_state": ["The learned potential PET-MAD, first guess at the structure, which DFT may not use (4 atoms): 17 s on 4 vCPUs (AMD EPYC).", "Our DFT code, r²SCAN single point, 8 runs: from 6 s (4 atoms, 200 k-points, spin-polarised) to 34 s (8 atoms, 300 k-points, spin-polarised, light settings) on 4 vCPUs (Intel Xeon), summing to 2.1 min.", "Our DFT code, r²SCAN relaxation (4 atoms, 800 k-points, 7 steps): 17 s on 4 vCPUs (Intel Xeon).", "Our DFT code, r²SCAN relaxation (4 atoms, 3,888 k-points, 6 steps): 20 s on 16 vCPUs (Intel Xeon).", "Our DFT code, r²SCAN single point with band energies (4 atoms, 800 k-points, bands at 336 k-points): 18 s on 4 vCPUs (Intel Xeon).", "Our DFT code, r²SCAN single point with density of states (4 atoms, 15×15×15 k-mesh): 29 s on 4 vCPUs (Intel Xeon).", "Our DFT code, r²SCAN+SOC single point with density of states (4 atoms, 15×15×15 k-mesh): 24 s on 16 vCPUs (Intel Xeon).", "Together these used 26 vCPU-minutes."]}}